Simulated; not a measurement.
{"formula": "Zr3TiN4", "space_group": "R-3m", "property": "electric field gradients and quadrupole couplings", "method": {"name": "r²SCAN", "program": "dft", "known_error": "In our tests on 74 crystals, 83 quadrupole couplings of various elements lay typically 10% from the measured ones, and within 25% four times in five, though small ones can be far off."}, "notes": ["The gradients are for atoms at rest. Vzz is the tensor's principal value of largest size. A coupling is the size of eQVzz/h, for the isotope's tabulated quadrupole moment Q (Stone, IAEA, INDC(NDS)-0833, 2021). A site's number counts its element's sites in the structure's order."], "caution": "Some of these results are doubtful; see the notes after them.", "values": {"sites": {"Zr1": {"Vzz_1e21_V_per_m2": -1.05, "asymmetry": 0.0, "isotope": "91Zr", "quadrupole_coupling_size_MHz": 4.46, "highest_NQR_line_MHz": 1.34}, "Zr2": {"Vzz_1e21_V_per_m2": -0.29, "asymmetry": 0.0, "isotope": "91Zr", "quadrupole_coupling_size_MHz": 1.25, "highest_NQR_line_MHz": 0.376}, "Ti": {"Vzz_1e21_V_per_m2": 0.2, "asymmetry": 0.0, "isotope": "49Ti", "quadrupole_coupling_size_MHz": 1.19, "highest_NQR_line_MHz": 0.255}, "N1": {"Vzz_1e21_V_per_m2": -0.24, "asymmetry": 0.0, "Vzz_axis": "along c", "isotope": "14N", "quadrupole_coupling_size_MHz": 0.117, "highest_NQR_line_MHz": 0.088}, "N2": {"Vzz_1e21_V_per_m2": 0.2, "asymmetry": 0.0, "Vzz_axis": "along c", "isotope": "14N", "quadrupole_coupling_size_MHz": 0.101, "highest_NQR_line_MHz": 0.075}}}, "structure": {"cell": {"a": 3.188, "c": 31.149}, "sites": [["Zr", "3a", 0, 0, 0], ["Zr", "6c", 0, 0, 0.2471], ["Ti", "3b", 0, 0, 0.5], ["N", "6c", 0, 0, 0.1288], ["N", "6c", 0, 0, 0.3766]], "relaxed_in": "r²SCAN", "starting_structure": "a calculated one from the Alexandria database"}, "ground_state": {"method": "r²SCAN", "program": "dft", "energy_above_hull_meV_per_atom": 48, "magnetic_order": "none"}, "notes_on_the_results": {"notes": ["At N1, a coarser mesh of k-points changes the gradient by 11%.", "By Löwdin's projections, N1's p orbital along the axis of Vzz holds 1.43 electrons, and the two across it 1.43 each on average; N2's p orbital along the axis of Vzz holds 1.42 electrons, and the two across it 1.43 each on average. These counts move charge from anions to cations, so they compare only between sites with like neighbours, and to about 0.03 electron. In our tests an imbalance of under 0.2 electron followed the gradient poorly.", "At Zr1, Zr2 and Ti, a coarser mesh of k-points may change the gradient by up to a quarter, or by 0.04 × 10²¹ V/m² where it is small."]}, "run_times": {"this_property": ["r²SCAN single point with electric field gradients (8 atoms, 5,292 k-points): 12 s on 16 vCPUs (AMD EPYC).", "r²SCAN single point with electric field gradients (8 atoms, 2,000 k-points): 19 s on 4 vCPUs (AMD EPYC).", "r²SCAN single point (8 atoms, 1,024 k-points): 9 s on 4 vCPUs (AMD EPYC).", "Together these used 5.1 vCPU-minutes."]}}